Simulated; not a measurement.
{"title": "HF adding across the Si–N back bond (to *NH) of (*N)₂(*NH)Si(NH₂), with H₂O as the proton's relay, on amorphous Si₃N₄ with 4.3 NH₂ and 4.3 NH per nm², at site 2", "sort": "addition across a back bond", "process": "chemical etching, by neutral molecules or atoms in a vacuum, with no ions, light or solvent", "equation": "(*N)₂(*NH)Si(NH₂) + HF(g) + H₂O(g) → (*N)₂SiF(NH₂)···*NH₂ + H₂O(g)", "notation": "A star marks an atom that is bound to the rest of the solid, a dot a dangling bond, and (g) one molecule or atom in the gas.", "surface": "amorphous Si₃N₄ with 4.3 NH₂ and 4.3 NH per nm². The values are those of this slab's site 2 alone, and a glass's other sites can differ widely, even with the same formula.", "molecules": ["HF, hydrogen fluoride", "H₂O, water"], "series": [{"series": "A molecule breaks one of a surface atom's bonds (the etchant: HF; the surface: amorphous Si₃N₄ with 4.3 NH₂ and 4.3 NH per nm²; the site: 2; the bond: to *NH (a back bond); the atom's end groups: (NH₂); the atom's bonds to the solid: 3)", "what_changes": "the proton's relay", "here": "H₂O"}, {"series": "A molecule breaks one of a surface atom's bonds (the etchant: HF; the proton's relay: H₂O; the surface: amorphous Si₃N₄ with 4.3 NH₂ and 4.3 NH per nm²; the site: 2; the atom's end groups: (NH₂); the atom's bonds to the solid: 3; the kind of bond: one to the solid)", "what_changes": "the bond", "here": "to *NH (a back bond)"}, {"series": "A molecule breaks one of a surface atom's bonds (the etchant: HF; the proton's relay: H₂O; the surface: amorphous Si₃N₄ with 4.3 NH₂ and 4.3 NH per nm²; the site: 2; the bond: to *NH (a back bond); the atom's bonds to the solid: 3)", "what_changes": "the atom's end groups", "here": "(NH₂)"}, {"series": "A molecule breaks one of a surface atom's bonds (the etchant: HF; the proton's relay: H₂O; the atom's end groups: (NH₂); the atom's bonds to the solid: 3; the kind of bond: one to the solid)", "what_changes": "the surface and its site, and where an atom has unlike bonds the one that breaks", "here": "amorphous Si₃N₄ with 4.3 NH₂ and 4.3 NH per nm²; site 2; (*N)₂(*NH)Si(NH₂); bond to *NH (a back bond)"}], "method": {"slab": "The slab was cut from a glass that learned NEP potentials quenched from the melt, and that r²SCAN+rVV10 relaxed to zero stress. Its lower part is held, and the cut bonds there are capped with H. The learned PET-MAD-S 1.6 annealed both the glass and the slab's top, and r²SCAN+rVV10 then chose among several forms. For this record DFT relaxed all but the 39 held atoms of the slab's 105 (Si₃₁N₄₆H₂₈), in a periodic cell of 10.73 by 10.87 Å at 87° (1.16 nm²) that is 25 Å high. The cell's sides and the held atoms' places were set beforehand, with our DFT code, another plane-wave PAW code.", "dft": "Plane-wave PAW DFT in VASP 6.6.1, with a cutoff of 500 eV, the Γ point alone, Gaussian smearing of 0.01 eV and a dipole correction. Each gas is one molecule in a box, at the same cutoff. The PAW datasets are VASP's F_GW_new, H_GW, N_GW_new, O_GW_new and Si, whose projectors are applied in real space on slabs. Structures were converged on r²SCAN+rVV10's own forces, to 0.03 eV/Å unless a doubt says otherwise, by our optimiser, in which a learned potential only chooses the next point. Each energy is then a single point from a fresh start, with its total moment held at a whole number. Where a closed shell on a slab had orbitals that polarise easily, or a narrow gap, a start with opposed moments was tried too, and a triplet if that won, if the gap was narrow or, in r²SCAN+rVV10, if one atom had filled and empty levels close together. A molecule with a small gap was tried at other total moments. Other methods began from r²SCAN+rVV10's moments, and on a slab kept an open shell's total. The lowest state is given, and that search can miss a lower one. The values in HSE06-D3(BJ), rev-vdW-DF2 and RPBE are such single points on r²SCAN+rVV10's structures, and not those methods' own minima or saddles. RPBE has no dispersion term, so can put a state that dispersion binds, as it does a large adsorbed molecule, far too high. Short launches in RPBE start each run, seed its spins, and print the charges of r²SCAN+rVV10's orbitals, which they then hold still. Their energies and forces, of which VASP can warn, aren't used. HSE06's exact exchange is on VASP's coarser grid (PRECFOCK = Fast), which by an estimate puts about 1% of such cases off by 0.02 to 0.05 eV, or over 10% of a small value.", "search": "Paths were searched with the potential PET-MAD (PET-MAD-S 1.6, learned from r²SCAN without spin), with D3(BJ) added. From 1 choice of reacting atoms it relaxed 416 poses with the bonds half made, tried to climb from 55 of them to saddles, and drove the bonds from 30 other starts, and found 9 paths, repeats included. 2 of the lowest paths were then tried in DFT. A path, or another reaction altogether, may exist. Beside those counts, a second search from 39 new starts, with another learned potential, offered DFT no further path. The lowest product was also sought by a second search, from new starts. DFT also relaxed an adsorbed form that an earlier search had met on this surface, for this step or another. That gave the adsorbed complex.", "zero_point_terms": "They are harmonic, from the vibrations of 14 atoms at and around the reacting bonds, with all the others held. DFT's are from central differences of 0.03 Å, which soften the turning of an X–H, so that a free H₂'s or HF's reads up to about 200i cm⁻¹. "}, "known_errors": ["Where 17 saddles from the same search were set against experiments, mostly for small molecules on silicon and metals, r²SCAN+rVV10's energy from the gas was off by 0.38 eV on average (70% of their mean size), and too low in 16. Against seven measured activation energies of eliminations from silanes, halodisilanes and germanes in the gas, r²SCAN+rVV10 with zero-point terms was off by 0.18 eV on average (8%), and missed our mark on the changes between like reactions (0.28 eV off, or about 100% of their mean size). On those molecules ωB97M-V (7%) and CCSD(T) (5%) met our marks. The highest step of one atom's removal didn't predict the measured activation energies of eight whole etches of Si and SiO₂, and missed our mark. Three of those, all by halogens or their atoms, had a stage for which no path to a stable product was found, and the other five were off by 0.8 eV on average (about 80%). These checks, and any counts of repeated searches, are from calculations in our DFT code, another code. The quickest 26 of 28 steps that were searched afresh in both codes had the same sort of outcome, though in one a search found only a part of the path. Their r²SCAN+rVV10 barriers and other energies differed by a mean 0.018 eV (under 2%), and by at most 0.05 eV but for two reaction energies (0.13 and 0.28 eV), whose searches probably found different products. The other 2 weren't compared.", "In a random 44 steps with a whole barrier, a harder search from another seed moved that by a mean 0.04 eV (3%), and lowered no highest saddle by over 0.05 eV, but in two it found only a barrier 0.3 or 0.5 eV (5 or 48%) higher. Of eight with a partial or stray path, it lowered one by 1.05 eV (75% of those barriers' mean). Of 11 with no barrier, it gave a saddle in one. ", "Energies are electronic ones, extrapolated to no smearing, with no zero-point, thermal or entropy terms and no spin–orbit coupling. They hold for this slab and coverage, and the slab's size wasn't varied for this case."], "doubts": ["This is one patch of 1.2 nm² of one glass, whose sites differ from each other and from other patches'. Its top has tetrahedra that share an edge, which may be unusually reactive.", "Some of these results are doubtful; see the notes after them."], "reacting_bonds": {"mechanism_searched": "The reacting Si atom gains F, and its N gains H. The proton goes by way of H₂O, which takes it and gives up one of its own. The learned potential found no product in which those two stay apart, so they may keep a dative bond (···).", "where_the_product's_search_began": "by a relay", "bonds_to_form": ["Si62–F106", "O108–H107", "N68–H109"], "bonds_to_break": ["F106–H107", "O108–H109"], "bonds_free_to_break_or_stay": ["Si62–N68"]}, "outcome": "No path for this step was found, so the barrier is unknown. The search ended thus: “It reacted in another way first.” The product is the lowest that a separate search with the potential found, relaxed by DFT.", "values": [{"quantity": "barrier", "definition": "No path was found.", "eV": null}, {"quantity": "adsorption energy", "definition": "The energy of the adsorbed complex less that of the reactants apart. It's negative where the gas binds, before it reacts. Only places near the reacting sites were searched.", "eV": {"r²SCAN+rVV10": -1.74, "HSE06-D3(BJ)": -1.69, "rev-vdW-DF2": -1.68, "RPBE": -1.02}, "agreement": "The slab's 3 methods with dispersion agree on the sign, and span 0.06 eV, or 3% of r²SCAN+rVV10's value. RPBE, without dispersion, has the same sign as r²SCAN+rVV10.", "zero_point_term_to_add_eV": {"r²SCAN+rVV10": 0.19}}, {"quantity": "reaction energy, with further reactions", "definition": "The energy of the products apart less that of the reactants apart. It's negative where the step releases energy. It isn't that of the equation as written, since other bonds have changed too (in the surface after the step, Si46–N55 and N48–Si62 parted).", "eV": {"r²SCAN+rVV10": -2.88, "HSE06-D3(BJ)": -2.66, "rev-vdW-DF2": -2.64, "RPBE": -2.54}, "agreement": "The slab's 3 methods with dispersion agree on the sign, and span 0.24 eV, or 8% of r²SCAN+rVV10's value. RPBE, without dispersion, has the same sign as r²SCAN+rVV10.", "zero_point_term_to_add_eV": {"r²SCAN+rVV10": 0.15}}], "states": {"about": "All of these are r²SCAN+rVV10's, unless a key names another method. An atom's number is its place in the cell, and a bonded neighbour is any atom within about 1.3 times the sum of the covalent radii, which at a saddle can be a mere contact. Energies count from the surface before the step, with any arriving gas far away. Stiff vibrations are the harmonic ones above 1300 cm⁻¹, of the atoms around the reacting bonds alone. A slab's gap and edges are those of the whole thin slab at its k-points, surface states and underside included, so they aren't the material's own. Where a molecule has no bound empty level, its LUMO is a state of its box. The dipole is the whole cell's, and is positive where its positive end is on top. Bader's charges are from VASP's smooth valence density, in basins that critic2 found, and in tests lay up to 0.23 e from those of our DFT code (about 6% of Si's, and 10% of H's). ", "in_order": [{"state": "the surface before the step", "is": "a minimum", "lengths_Å": {"Si62–N68": 1.71}, "stiff_vibrations_per_cm": [1531, 3521, 3554, 3645], "bonded_neighbours_Å": {"Si62": "N68 1.71, N94 1.71, N56 1.81, N48 1.85", "N68": "H87 1.01, Si62 1.71, Si46 1.72"}, "bader_charges_e": {"Si62": 3.07, "N68": -1.97}, "gap_eV": {"r²SCAN+rVV10": 3.74, "HSE06-D3(BJ)": 4.34}, "band_edges_from_the_vacuum_eV": {"r²SCAN+rVV10": {"highest_filled": -4.52, "lowest_empty": -0.78}, "HSE06-D3(BJ)": {"highest_filled": -5.17, "lowest_empty": -0.83}}, "dipole_e_Å": 0.48, "angles_deg": {"Si62–N68–Si46": 114}}, {"state": "the first arriving gas", "is": "a molecule of HF", "lengths_Å": {"F106–H107": 0.92}, "stiff_vibrations_per_cm": [4055], "bonded_neighbours_Å": {"F106": "H107 0.92", "H107": "F106 0.92"}, "bader_charges_e": {"F106": -0.77, "H107": 0.77}, "homo_lumo_gap_eV": {"r²SCAN+rVV10": 9.72, "HSE06-D3(BJ)": 10.73}}, {"state": "the second arriving gas", "is": "a molecule of H₂O", "lengths_Å": {"O108–H109": 0.96}, "stiff_vibrations_per_cm": [1629, 3778, 3882], "bonded_neighbours_Å": {"O108": "H109 0.96, H110 0.96", "H109": "O108 0.96"}, "bader_charges_e": {"O108": -1.25, "H109": 0.62}, "homo_lumo_gap_eV": {"r²SCAN+rVV10": 7.19, "HSE06-D3(BJ)": 7.95}}, {"state": "the adsorbed complex", "is": "a minimum off the path, the lowest that was found with the gas whole, which may lie at another site", "energy_eV": -1.74, "lengths_Å": {"O108–H107": 1.36, "F106–H107": 1.03, "O108–H109": 0.99, "H110–N72": 1.74, "H109–N103": 1.87}, "bonded_neighbours_Å": {"N72": "H90 1.01, Si69 1.76, Si59 1.78", "N103": "H105 1.02, H104 1.02, Si71 1.74", "F106": "H107 1.03", "H107": "F106 1.03", "O108": "H109 0.99, H110 1.00", "H109": "O108 0.99", "H110": "O108 1.00"}, "bader_charges_e": {"N72": -1.93, "N103": -1.64, "F106": -0.82, "H107": 0.74, "O108": -1.33, "H109": 0.65, "H110": 0.65, "sum over the atoms from the gas": -0.1}, "gap_eV": {"r²SCAN+rVV10": 3.89, "HSE06-D3(BJ)": 4.61}, "dipole_e_Å": 0.06}, {"state": "the surface after the step", "is": "a minimum", "lengths_Å": {"Si62–F106": 1.61, "N68–H109": 1.02, "Si62–N68": 1.74}, "stiff_vibrations_per_cm": [1571, 3241, 3395, 3460, 3583], "bonded_neighbours_Å": {"Si62": "F106 1.61, N56 1.71, N94 1.72, N68 1.74", "N68": "H109 1.02, Si62 1.74, Si46 1.75", "F106": "Si62 1.61", "H109": "N68 1.02"}, "bader_charges_e": {"Si62": 3.15, "N68": -1.96, "F106": -0.86, "H109": 0.43}, "gap_eV": {"r²SCAN+rVV10": 4.1, "HSE06-D3(BJ)": 4.74}, "band_edges_from_the_vacuum_eV": {"r²SCAN+rVV10": {"highest_filled": -4.86, "lowest_empty": -0.76}, "HSE06-D3(BJ)": {"highest_filled": -5.49, "lowest_empty": -0.75}}, "dipole_e_Å": 0.31, "other_bonds_since_the_reactants": "Si46–N48 and N55–H87 formed, and Si46–N55, N48–Si62 and N68–H87 parted"}, {"state": "the leaving gas", "is": "a molecule of H₂O", "lengths_Å": {"O108–H107": 0.96}, "stiff_vibrations_per_cm": [1636, 3783, 3886], "bonded_neighbours_Å": {"H107": "O108 0.96", "O108": "H107 0.96, H110 0.96"}, "bader_charges_e": {"H107": 0.62, "O108": -1.24}, "homo_lumo_gap_eV": {"r²SCAN+rVV10": 7.19, "HSE06-D3(BJ)": 7.96}}]}, "structures": {"about": "Positions in Å of the reacting groups and the atoms that hold them, with the vacuum along +z. The minima and saddles are r²SCAN+rVV10's. The slab is periodic in its plane, so two bonded atoms may be printed a cell apart.", "the surface before the step": "Si46 7.83 -0.52 11.51; N48 7.79 2.46 11.46; N56 4.74 1.27 12.24; Si62 6.45 1.78 12.54; N68 7.38 0.39 12.90; H87 7.25 -0.18 13.72; N94 6.19 2.86 13.84", "the surface after the step": "Si46 7.70 0.43 11.26; N48 8.09 2.16 11.17; N56 4.56 1.11 12.33; Si62 5.79 1.03 13.51; N68 7.26 0.29 12.94; H87 8.00 -1.50 13.32; N94 6.00 2.57 14.25; F106 5.34 0.10 14.74; H109 8.03 0.63 13.52"}, "notes_on_the_results": {"doubts": ["By the surface after the step, Si46–N55, N48–Si62 and N68–H87 parted too. The equation doesn't show that, and the energies include it."]}, "run_times": ["search for the lowest product with the learned potential PET-MAD and D3(BJ), 3 runs (107 to 110 atoms): 417 to 934 s each on 16 vCPUs (AMD EPYC).", "search for the step's paths with the learned potential PET-MAD and D3(BJ), 2 runs (110 atoms): 13,653 to 16,269 s each on 16 vCPUs (AMD EPYC).", "starts for a second search with the learned potential PET-MAD and D3(BJ), 2 runs (110 atoms): 310 to 417 s each on 8 vCPUs (AMD EPYC).", "searches for saddles and their ends with a learned potential, and not DFT, 2 runs (110 atoms): 131 to 139 s each on one shared H100.", "single points on a second search's paths with the learned potential PET-MAD and D3(BJ) (110 atoms): 116 s on 4 vCPUs (Intel Xeon).", "r²SCAN+rVV10 relaxation in VASP, with the learned potential PET-MAD choosing the steps, 16 runs (105 to 110 atoms): 173 to 581 s each on 32 vCPUs (AMD EPYC, Intel Xeon).", "r²SCAN+rVV10 single point in VASP, after a rough start in RPBE, 16 runs (105 to 110 atoms): 155 to 254 s each on 32 vCPUs (AMD EPYC, Intel Xeon).", "r²SCAN+rVV10 relaxation of a molecule in VASP, with the learned potential PET-MAD choosing the steps, 3 runs (2 to 3 atoms): 79 to 112 s each on 8 vCPUs (AMD EPYC, Intel Xeon).", "r²SCAN+rVV10 single point of a molecule in VASP, after a rough start in RPBE, 3 runs (2 to 3 atoms): 91 to 118 s each on 8 vCPUs (AMD EPYC, Intel Xeon).", "r²SCAN+rVV10 search for saddles and their ends in VASP, with the learned potential PET-MAD choosing the steps, 2 runs (110 atoms): 9,345 to 27,884 s each on 32 vCPUs (AMD EPYC, Intel Xeon).", "first guesses at the step's saddles with the learned potential PET-MAD and D3(BJ) (107 atoms): 411 s on 16 vCPUs (AMD EPYC).", "relaxations with a learned potential, and not DFT (107 atoms): 63 s on one shared H100.", "rev-vdW-DF2 single point of a molecule in VASP, after a rough start in RPBE, 3 runs (2 to 3 atoms): 34 to 44 s each on 8 vCPUs (AMD EPYC, Intel Xeon).", "RPBE single point of a molecule in VASP, after a rough start in RPBE, 3 runs (2 to 3 atoms): 19 to 21 s each on 8 vCPUs (AMD EPYC, Intel Xeon).", "HSE06-D3(BJ) single point of a molecule in VASP, after a rough start in RPBE, 3 runs (2 to 3 atoms): 25 to 30 s each on 8 vCPUs (AMD EPYC, Intel Xeon).", "rev-vdW-DF2 single point in VASP, after a rough start in RPBE, 3 runs (105 to 110 atoms): 154 to 186 s each on 16 vCPUs (AMD EPYC, Intel Xeon).", "RPBE single point in VASP, after a rough start in RPBE, 3 runs (105 to 110 atoms): 109 to 127 s each on 16 vCPUs (AMD EPYC, Intel Xeon).", "HSE06-D3(BJ) single point in VASP, after a rough start in RPBE, 3 runs (105 to 110 atoms): 169 to 264 s each on 32 vCPUs (AMD EPYC).", "r²SCAN+rVV10 force constants by finite differences in VASP, 3 runs (105 to 110 atoms): 2,363 to 2,858 s each on 32 vCPUs (AMD EPYC, Intel Xeon).", "r²SCAN+rVV10 force constants by finite differences in VASP, 3 runs (2 to 3 atoms): 263 to 425 s each on 8 vCPUs (AMD EPYC, Intel Xeon)."]}